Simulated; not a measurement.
{"formula": "Ca3Al2N4", "space_group": "C2/c", "property": "vacancy", "of": {"defect": "N vacancy", "site": ["N", "8f", 0.1221, 0.319, 0.0194], "charge": 0}, "method": {"name": "r²SCAN supercell, relaxed in a fixed cell", "program": "dft", "known_error": "In 25 pure metals the vacancy's energy was 0.3 eV from the measured one on average and up to 1.1 eV off, and five vacancies other than O's in compounds with a gap were 0.2 to 1.1 eV too low; no alloy or metallic compound was checked, and of magnetic compounds only two oxides, whose O vacancies were 0.3 and 0.9 eV too high."}, "notes": ["It is in a supercell of 108 atoms that repeats every 10.6 Å.", "In the compound the chemical potential of N is at most its element's, and wherever it is lower, the vacancy costs less by as much.", "Only the neutral defect was calculated, though in a crystal with a gap a charged one may cost less.", "An element's sites are numbered in the order in which the structure lists them.", "The remaining notes are on the crystal's structure and ground state.", "The gap in r²SCAN is typically 20 to 30% too narrow, by our tests."], "values": {"formation_energy_with_its_atom_put_in_its_element_eV": 4.8, "the_same_with_no_atom_moved_eV": 5.1, "element_as": "N₂ molecules", "change_of_net_moment_muB": 1.0}, "structure": {"cell": {"a": 10.553, "b": 8.23, "c": 5.495, "beta": 92.14}, "sites": [["Ca", "4e", 0, 0.1014, 0.25], ["Ca", "8f", 0.1157, 0.362, 0.546], ["Al", "8f", 0.2047, 0.1187, 0.912], ["N", "8f", 0.1221, 0.319, 0.0194], ["N", "8f", 0.1632, 0.0734, 0.5817]], "relaxed_in": "r²SCAN", "starting_structure": "a measured one from the Crystallography Open Database"}, "ground_state": {"method": "r²SCAN", "program": "dft", "energy_above_hull_meV_per_atom": 0, "magnetic_order": "none"}, "notes_on_the_results": {"notes": ["Of the sites that DFT relaxed, the cheapest is N1.", "Relaxing moves the nearest atoms: 2 Al by between 0.01 Å inwards and 0.10 Å outwards.", "The crystal's gap in r²SCAN is 2.96 eV, and the vacancy leaves 2.0 electrons in it, about 0.5 eV above the valence band, and 1.0 electrons in it, about 2.4 eV above the valence band.", "A learned potential (PET-OMat) gave DFT its first guesses, and found no other low minimum by pushing the atoms around this vacancy. Also relaxed: N2, 0.25 eV higher (its largest move is N's 0.19 Å and its highest filled level lies about 2.5 eV above the valence band)."]}, "run_times": {"this_property": ["The learned potential PET-OMat, relaxations of a supercell with a vacancy (107 atoms, 2 defect positions): 53 s on 16 vCPUs (AMD EPYC).", "r²SCAN relaxation in a fixed cell, 5 runs (6 k-points): from 36 s (108 atoms, 4 steps) to 2.2 min (107 atoms, spin-polarised, 6 steps) on 16 vCPUs (AMD EPYC), summing to 6.5 min.", "r²SCAN single point, 7 runs (107 atoms, spin-polarised): from 56 s (6 k-points) to 3.2 min (16 k-points) on 16 vCPUs (AMD EPYC), summing to 10 min.", "r²SCAN single point, 2 runs (18 atoms): 8 s (36 k-points) and 16 s (96 k-points) on 4 vCPUs (AMD EPYC).", "Together these used 4.7 vCPU-hours.", "Its runs, timed or not, include those on the perfect crystal, but not any shared ones behind its element's energy."]}}